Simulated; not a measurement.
{"formula": "BaHf(PO4)2", "space_group": "P-3m1", "property": "orbital make-up of the electronic states", "method": {"name": "r²SCAN, with Löwdin's projections of the states", "program": "our DFT code", "known_error": "In our tests on 61 crystals, our DFT code and VASP agreed within 0.05 eV on a centre and 1 point on a share nine times in ten, but another choice of orbitals often changes a share by 10 to 60% of itself, and typically moves a centre by 0.1 eV, or by 0.3 for an early metal's d and 0.7 for a metal's p."}, "notes": ["Our DFT code projects the states on free atoms' orbitals, made orthogonal by Löwdin's method, and our own script averages over energy, so counts and shares are approximate.", "A shell's centre is the mean energy of the middle 80% of its filled states, over all its element's atoms, and its marks are the means around their 10% and 90% points. Its count includes its share of the bonds, so a formally empty shell has one too.", "What a shell has below the lowest energy that is counted, as in the 2s bands of N, O and F, is left out, so its count can be short.", "Energies are from the valence-band top, and states are counted down to −12 eV, or −17 for Ba 5p. A shell may have gaps between its marks, so its centre is a mean and needn't be a level. Weight in a distant band can pull a mark far out, and the centre too.", "The shares of the highest filled and the lowest empty state are means over any states that are degenerate with them. Those within 0.3 eV can differ, since a flatter band nearby can outweigh that state.", "The rest of the states lies in shells that aren't named, such as most elements' outer s, or in no orbital, as between the atoms. Most metals' empty p shells aren't projected on, so their neighbours' counts and shares take in part of that weight.", "The empty d shell of Ba is projected on for the shares, and not for the counts.", "The d shell of Ba is wide enough to take in part of the neighbours' states, so its weight in the filled states can be too high.", "These states are calculated without spin–orbit coupling, which would split Ba 5p and Hf 5d.", "The remaining notes are on the crystal's structure and ground state.", "The gap in r²SCAN is typically 20 to 30% too narrow, by our tests."], "structure": {"cell": {"a": 5.263, "c": 7.517}, "sites": [["Ba", "1a", 0, 0, 0], ["Hf", "1b", 0, 0, 0.5], ["P", "2d", "1/3", "2/3", 0.256], ["O", "2d", "1/3", "2/3", 0.0559], ["O", "6i", 0.1752, 0.8248, 0.3292]], "relaxed_in": "r²SCAN", "starting_structure": "a calculated one from the Materials Cloud three-dimensional crystals database, as copied in the data set Massive Atomic Diversity"}, "values": {"filled_shells": {"Ba 5p": {"electrons_per_atom": 6.0, "centre_eV": -10.28, "lower_mark_eV": -10.5, "upper_mark_eV": -9.7}, "Hf 5d": {"electrons_per_atom": 1.7, "centre_eV": -4.3, "lower_mark_eV": -7.8, "upper_mark_eV": -1.5}, "P 3p": {"electrons_per_atom": 1.0, "centre_eV": -4.89, "lower_mark_eV": -6.6, "upper_mark_eV": -2.1}, "O 2p": {"electrons_per_atom": 5.1, "centre_eV": -2.61, "lower_mark_eV": -6.3, "upper_mark_eV": -0.3}}, "shares_within_0.3_eV_of_the_valence_band_top_percent": {"O 2p": 96, "Ba 5d": 1, "P 3p": 1, "the rest": 2}, "shares_within_0.3_eV_of_the_conduction_band_bottom_percent": {"Hf 5d": 68, "P 3p": 8, "O 2p": 6, "Ba 5d": 3, "the rest": 15}, "shares_of_the_highest_filled_state_percent": {"O 2p": 98, "the rest": 2}, "shares_of_the_lowest_empty_state_percent": {"Hf 5d": 64, "P 3p": 9, "Ba 5d": 5, "O 2p": 4, "the rest": 18}}, "ground_state": {"method": "r²SCAN", "program": "our DFT code", "energy_above_hull_meV_per_atom": 8, "magnetic_order": "none"}, "notes_on_the_results": {"notes": ["The highest energy at which Ba 5p holds most of the states is −10.17 eV, and the next band begins 1.40 eV above that.", "The remaining notes are on the crystal's structure and ground state.", "The crystal lies 8 meV per atom above another structure of this formula, one from the Materials Project in space group C2/m."]}, "run_times": {"this_property": ["Our DFT code, r²SCAN single point with density of states, 2 runs (12 atoms, 144 k-points, 1,152-point k-mesh for the density of states): 10 s each on 16 vCPUs (AMD EPYC).", "Of these, the runs added for the analysis of the shells (methods run: r²SCAN) used 2.7 vCPU-minutes.", "Of these, the runs added for the analysis of the band edges (methods run: r²SCAN) used 2.7 vCPU-minutes.", "A calculation may also rest on runs that weren't added for it."]}}